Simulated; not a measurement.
{"formula": "BaSnO3", "space_group": "Pm-3m", "property": "relaxed structure and ground state", "method": {"name": "optB86b-vdW", "program": "VASP 6.6.1", "in_general": "The crystal is relaxed with density functional theory in VASP, a plane-wave PAW code, using optB86b-vdW, a nonlocal van der Waals functional, with spin. DFT starts from a learned potential's guess (PET-MAD or PET-OMat) where that lies near the starting structure, and from the starting structure too where the guess goes far. A few collinear magnetic orders are tried wherever a moment survives, and the relaxation keeps the starting symmetry unless such an order lowers it. All this is at 0 K, for perfectly ordered crystals, without zero-point energy, spin–orbit coupling or a Hubbard U. VASP gives the energies, forces and stresses, and our own optimiser moves the atoms and the cell, with the stress corrected for the finite cutoff."}, "structure": {"cell": {"a": 4.143}, "sites": [["Ba", "1a", 0, 0, 0], ["Sn", "1b", 0.5, 0.5, 0.5], ["O", "3c", 0, 0.5, 0.5]], "relaxed_in": "optB86b-vdW", "starting_structure": "a measured one from the Crystallography Open Database", "before_relaxation": {"space_group": "Pm-3m", "cell": {"a": 4.108}, "sites": [["Ba", "1a", 0, 0, 0], ["Sn", "1b", 0.5, 0.5, 0.5], ["O", "3c", 0, 0.5, 0.5]]}}, "values": {"volume_Å3_per_atom": 14.22, "density_g_per_cm3": 7.1, "formation_energy_eV_per_atom": -2.412, "band_gap_eV": 0.73, "least_direct_gap_eV": 1.22, "magnetic_order": "none"}, "measured": ["Measured at an unlisted temperature: a = 4.108 Å (Megaw, Proceedings of the Physical Society, London 58, 133, 1946; COD 1538370). Cells that old were often given in kX units, and so may be 0.2% too short. The relaxed volume is 2.6% larger."], "notes_on_the_results": {"notes": ["Relaxed BaSnO₃: space group Pm-3m, 5 atoms in the primitive cell, 14.22 Å³ per atom, 7.10 g/cm³", "Neighbours: Ba has 12 O at 2.93 Å [BaO₁₂ cuboctahedron]. Sn has 6 O at 2.07 Å [SnO₆ octahedron]. O has 2 Sn at 2.07 Å (180° apart) and 4 Ba at 2.93 Å. The shortest Ba–Sn distance is 3.59 Å.", "Formation energy: −2.412 eV per atom, from bcc Ba (space group Im-3m), white Sn (space group I4_1/amd; optB86b-vdW puts this form 23 meV per atom lower than grey Sn) and O₂ molecules.", "Magnetism: no moments survive from a start with parallel spins.", "Band gap (optB86b-vdW): 0.73 eV, indirect, from R to Γ. The least direct gap is 1.22 eV, at Γ."]}, "run_times": {"this_calculation": ["VASP, optB86b-vdW single point, 2 runs (5 atoms): 18 s (54 k-points, spin-polarised, light settings) and 18 s (7×7×7 k-mesh) on 16 vCPUs (AMD EPYC).", "The learned potential PET-OMat, finite-difference Hessian to precondition DFT's relaxation (5 atoms): 7 s on 4 vCPUs (AMD EPYC).", "VASP, optB86b-vdW relaxation (5 atoms, 128 k-points, 3 steps): 54 s on 16 vCPUs (AMD EPYC).", "VASP, optB86b-vdW single point with band energies (5 atoms, 7×7×7 k-mesh, bands at 83 k-points): 28 s on 16 vCPUs (AMD EPYC).", "Together these used 32 vCPU-minutes."]}}